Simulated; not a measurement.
{"formula": "ScFe2Ga", "space_group": "Pmma", "property": "magnetocrystalline anisotropy and orbital moments", "method": {"name": "r²SCAN with spin–orbit coupling, in the projected form, by second variation, summed by tetrahedra, without the spins' canting", "program": "dft", "known_error": "On 20 ferromagnetic metals in our tests, given their measured structures and orders, it had the measured easy direction for 16 and the anisotropy constant within a factor of two for 10, but another order can reverse its sign. r²SCAN has no unique form for spins that can tilt. On 60 random magnets with small cells, in the DFT code but with smearing, older PAW data and coarser k-meshes, the spin–orbit part in its multicollinear form, which we trust less, differed from the projected form's by a median of 21%, and had the other sign for 6."}, "notes": ["The anisotropy field is 2K/M, the magnetic hardness is √(K/μ₀M²), and the bound on the energy product is for a coercivity as large as that field.", "The anisotropy is for 0 K, and includes the dipolar energy. We haven't tested the orbital moments against measurements.", "An element's sites are numbered as they come in the structure.", "The remaining notes are on the crystal's structure and ground state.", "r²SCAN puts the magnetic metals Cr, Fe and Co too low in energy beside many of their compounds, so one that has been made can seem unstable, most of all where that element is among its competing phases.", "r²SCAN can give a metal moments that are too large, or that the real one lacks, and can choose the wrong order."], "caution": "The crystal's structure or ground state is in some doubt; see the notes after the results.", "structure": {"cell": {"a": 4.832, "b": 3.948, "c": 6.479}, "sites": [["Sc", "2e", 0.25, 0, 0.3127], ["Fe", "2b", 0, 0.5, 0], ["Fe", "2e", 0.25, 0, 0.8921], ["Ga", "2f", 0.25, 0.5, 0.6495]], "relaxed_in": "r²SCAN", "starting_structure": "a calculated one from the Alexandria database"}, "values": {"anisotropy_constant_MJ_per_m3": 0.79, "anisotropy_energy_meV_per_magnetic_atom": 0.15, "easy_axis": "c", "hard_axis": "b", "direction_is_clear_of_the_k_point_error": true, "anisotropy_field_T": 2.5, "magnetic_hardness_parameter": 1.24, "bound_on_the_energy_product_kJ_per_m3": 128, "spin_magnetisation_T": 0.8, "orbital_moments_μB": {"spins along c": {"Sc": -0.001, "Fe1": 0.046, "Fe2": 0.049}, "spins along a": {"Sc": -0.003, "Fe1": 0.042, "Fe2": 0.046}}}, "ground_state": {"method": "r²SCAN", "program": "dft", "energy_above_hull_meV_per_atom": 70, "magnetic_order": "ferromagnetic", "kind_of_order_is_decided_in_this_method": false}, "notes_on_the_results": {"notes": ["Spin–orbit coupling is added to the collinear state by second variation. In r²SCAN the spin moments within atomic spheres are Sc −0.28, Fe1 2.52, Fe2 2.48, Ga −0.05 μB.", "The easiest direction is c. Spins along a cost 0.153 meV per magnetic atom more, and along b, the hardest, 0.262. The barrier between the first two is K = 0.79 MJ/m³, to within about 0.01 from the k-points and how they are summed.", "In meV per magnetic atom, the energy along a less that along c is made of +0.242 from spin–orbit coupling in second variation with smearing, +0.001 from removing the smearing and −0.090 from the dipolar fields between the atoms (without a sample's shape). Half the change in each element's spin–orbit energy is Sc +0.000, Fe +0.216, Ga +0.022. That splits what two elements cause together equally between them, and would add up to the first part if second order were exact.", "Orbital moments are means over a site's atoms, projected on orthogonalised (Löwdin) atomic orbitals, in second variation, and positive where parallel to the atom's spin.", "The dipolar part is summed over the spin density of the run without spin–orbit coupling. It leaves out each atom's field on itself, taking an atom to be all the points that lie nearest to it. With touching spheres as the atoms, it would be −0.089 meV per magnetic atom, in place of −0.090.", "In its projected form, r²SCAN sees the spin density only along the direction that is being tested, so a tilt of the spins away from that direction has no exchange field. Symmetry lets the spins cant when they lie along some of these directions. The projected form leaves out the energy of that canting, which can exceed the whole anisotropy, and reverse its sign.", "The finest k-mesh has 3,200 points. The directions' energies are summed on it by tetrahedra, which have no smearing but converge more slowly with the k-mesh. The density, the spin and orbital moments and the elements' shares have a Gaussian smearing of 0.1 eV. The PAW data and the cutoff, of 561 eV, are the defaults of the DFT code.", "The remaining notes are on the crystal's structure and ground state.", "The magnetic order is undecided, since the lowest states are too close to rank with confidence."]}, "run_times": {"this_property": ["r²SCAN single point (8 atoms, 400 k-points, spin-polarised): 93 s on 4 vCPUs (Intel Xeon).", "NumPy and SciPy, dipolar sum over the spin density: 9 s on 4 vCPUs (Intel Xeon).", "r²SCAN single point with force-theorem magnetic anisotropy, continued from the converged state (8 atoms, 400 k-points, 3,200-point k-mesh for the non-self-consistent bands, spin-polarised): 10 min on 4 vCPUs (Intel Xeon).", "Together these used 49 vCPU-minutes."]}}